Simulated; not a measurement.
{"formula": "CeNi5Sn", "space_group": "P6_3/mmc", "property": "relaxed structure and formation energy", "method": {"name": "r²SCAN", "program": "dft", "known_error": "On alloys and other crystals with few anions or none in our tests, it missed measured formation enthalpies by 0.05 eV per atom and volumes by 1.5% on average. Its competing phases and elements may have used any of our builds. Put on one zero, their energies agreed within 0.13 meV per atom in nine of ten, but about one magnetic run in fifty ended in another state."}, "notes": ["A learned potential took the relaxation's first steps, and DFT finished it. No distortion of lower symmetry was looked for, except any that an order of spins or orbitals brings, so the crystal may be unstable against one.", "The values with spin–orbit coupling rest on a further run, with no atom moved and the spins started along c. All the others leave it out.", "The hull is built from a list of measured and predicted phases of these elements, in the same method. Most of those were relaxed by a learned potential and then loosely by DFT, which in a few left the potential's cell as it was.", "In our tests the cohesive energies of 22 transition metals missed by 0.4 eV per atom on average, and a compound carries its elements' errors in proportion.", "The states at the Fermi level are averaged over about 0.1 eV.", "A label such as Ce1 counts that element's sites, in the structure's order.", "The formation energy is relative to fcc Ce, ferromagnetic fcc Ni and grey Sn.", "Our list of phases has no other structure of this formula, so none was compared.", "r²SCAN leaves the 4f electron of trivalent Ce at the Fermi level, which can make an insulator a metal. A partly filled 4f shell has several states in r²SCAN, and a calculation can end in one that is up to 0.1 eV per atom above the lowest. r²SCAN puts grey tin, the reference for Sn, about 0.1 eV per atom too far below white tin, the metal (against the real difference in Mehl et al., arXiv:2010.07168). So a metal's formation energy can be about 0.1 eV too high for each Sn atom, as our fit to measured intermetallics also finds, with a wide scatter. That changes its energy above the hull only where elemental Sn is a competing phase.", "The moment on Ce is the spin alone, without the orbital moment, which opposes the spin and is usually larger."], "caution": "Some of these results are doubtful; see the notes after them.", "values": {"formation_energy_eV_per_atom": -0.339, "energy_above_hull_meV_per_atom": 0, "cohesive_energy_eV_per_atom": 4.7, "band_gap_eV": 0.0, "states_at_fermi_level_per_eV_per_atom": 0.73, "unenhanced_sommerfeld_coefficient_mJ_per_K2_per_mol_of_atoms": 1.71, "density_g_per_cm3": 9.23, "volume_Å3_per_atom": 14.19, "magnetic_order": "antiferromagnetic", "kind_of_order_is_decided_in_this_method": true, "net_moment_μB_per_formula_unit": 0.0, "formation_energy_with_spin_orbit_eV_per_atom": -0.341, "band_gap_with_spin_orbit_eV": 0.0, "states_at_fermi_level_with_spin_orbit_per_eV_per_atom": 0.74, "dimensions_of_bonding": 3, "is_polar": false, "nearest_neighbours_Å": {"Ni–Ni": 2.42, "Ni–Sn": 2.56, "Ce–Ni": 2.8}, "neighbours": {"Ce1": "12 Ni (6 at 2.92 and 6 at 3.18 Å) and 6 Sn at 3.28 Å", "Ce2": "18 Ni (6 at 2.80 and 12 at 3.16 Å) and 2 Sn at 3.17 Å", "Ni1 and Ni2": "9 Ni (6 at 2.46 to 2.47 and 3 at 2.80 Å) and 3 Ce at 2.80 Å", "Ni3": "3 Ni at 2.46 Å, 4 Sn (1 at 2.56 and 3 at 2.93 Å) and 3 Ce at 2.92 Å", "Ni4": "7 Ni at 2.42 to 2.47 Å, 2 Sn at 2.68 Å and 3 Ce (2 at 3.16 and 1 at 3.18 Å) [icosahedron]", "Sn": "10 Ni (1 at 2.56, 6 at 2.68 and 3 at 2.93 Å) and 4 Ce (1 at 3.17 and 3 at 3.28 Å)"}, "lowest_mixture_of_other_formulas": [{"formula": "CeNi5", "space_group": "P6/mmm", "share_of_atoms": 0.643, "formation_energy_eV_per_atom": -0.299, "structure_is_from": "the Materials Project"}, {"formula": "Ni3Sn2", "space_group": "Pnma", "share_of_atoms": 0.179, "formation_energy_eV_per_atom": -0.215, "structure_is_from": "the Materials Project"}, {"formula": "CeNi2Sn2", "space_group": "P2_1/m", "share_of_atoms": 0.179, "formation_energy_eV_per_atom": -0.54, "structure_is_from": "OQMD"}], "energy_above_that_mixture_meV_per_atom": -12}, "measured": ["Measured at an unlisted temperature: a = 4.905 Å and c = 19.731 Å (Kristallografiya 26, 480, 1981; COD 1530788). The relaxed volume is 3.4% smaller. In the measured cell, the relaxed fractional coordinates put every atom within 0.03 Å of its measured place.", "Measured: density 8.78 g/cm³ (directly measured density).", "Measured: volume 14.68 Å³/atom (diffraction)."], "structure": {"cell": {"a": 4.844, "c": 19.552}, "sites": [["Ce", "2a", 0, 0, 0], ["Ce", "2c", "1/3", "2/3", 0.25], ["Ni", "2b", 0, 0, 0.25], ["Ni", "2d", "1/3", "2/3", 0.75], ["Ni", "4f", "1/3", "2/3", 0.5431], ["Ni", "12k", 0.1663, 0.3326, 0.6462], ["Sn", "4f", "1/3", "2/3", 0.0878]], "relaxed_in": "r²SCAN", "before_relaxation": {"source": "a measured one from the Crystallography Open Database", "space_group": "P6_3/mmc", "cell": {"a": 4.905, "c": 19.731}, "sites": [["Ce", "2a", 0, 0, 0], ["Ce", "2c", "1/3", "2/3", 0.25], ["Ni", "2b", 0, 0, 0.25], ["Ni", "2d", "1/3", "2/3", 0.75], ["Ni", "4f", "1/3", "2/3", 0.5425], ["Ni", "12k", 0.169, 0.338, 0.6458], ["Sn", "4f", "1/3", "2/3", 0.0873]]}}, "notes_on_the_results": {"notes": ["The relaxed crystal is itself among the listed phases, one from the Materials Project, and the Materials Project or the COD lists a sample in its space group.", "DFT often gives a metal weak moments that the real one lacks, so this one's may not be real."]}, "run_times": {"relaxation_and_ground_state": ["The learned potential PET-OMat, first guess at the structure, which DFT may not use (28 atoms): 11 s on 4 vCPUs (AMD EPYC).", "r²SCAN single point, 2 runs (28 atoms): 30 s (128 k-points, light settings) and 53 s (50 k-points, spin-polarised) on 4 vCPUs (AMD EPYC).", "r²SCAN single point, 9 runs (spin-polarised): from 17 s (28 atoms, 128 k-points, light settings) to 2.7 min (56 atoms, 64 k-points, light settings) on 16 vCPUs, summing to 12 min.", "r²SCAN relaxation, 2 runs (28 atoms, spin-polarised): 64 s (128 k-points, 5 steps) and 2.6 min (300 k-points, 4 steps) on 16 vCPUs.", "r²SCAN single point with band energies, 2 runs (56 atoms, 150 k-points, bands at 47 k-points, spin-polarised): 3.5 to 4.0 min each on 16 vCPUs.", "r²SCAN single point with density of states (56 atoms, 24 k-points, 192-point k-mesh for the density of states, spin-polarised): 1.8 min on 16 vCPUs (AMD EPYC).", "r²SCAN+SOC single point with density of states (56 atoms, 24 k-points, 192-point k-mesh for the density of states): 15 min on 16 vCPUs (Intel Xeon).", "Together these used 11 vCPU-hours."]}}